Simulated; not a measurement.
{"formula": "SrIrPdSn2", "space_group": "P4/nmm", "property": "optical response and colour of a metal", "method": {"name": "r²SCAN", "program": "dft", "known_error": "In our tests on 21 metals, its reflectance near 633 nm missed the measured one by 4 percentage points in the median, but by 19 to 28 in copper, TiN and AuAl₂, and in an earlier test by 38 in VN."}, "notes": ["The spectrum is that of independent particles, without local fields or spin–orbit coupling. The free electrons' damping isn't calculated, but taken as 0.1 eV. The transitions between bands are smeared by 0.1 eV, and their lifetimes, which would smooth peaks and dips, are left out.", "A reflectance is a flat surface's at normal incidence, and the colour is that of its mirror reflection in daylight. They and ε are means over polarisations. The film is free-standing and has that mean ε, and the sunlight is AM1.5G. The sphere is far smaller than the wavelength, and a value for a range is a mean over photon energy.", "The lowest plasmon is taken as the first energy at which ε₁ rises through zero with an ε₂ under 2, or under 5 if that zero is sharp. The strongest peak of energy loss can lie far higher. Over 8 eV ε₁ often grazes zero, so the plasmon can be many eV wide, and another zero could have counted. Its energy hasn't been tested against measurement."], "structure": {"origin_choice": 2, "cell": {"a": 4.713, "c": 10.296}, "sites": [["Sr", "2c", 0.25, 0.25, 0.2457], ["Ir", "2c", 0.25, 0.25, 0.6258], ["Pd", "2a", 0.75, 0.25, 0], ["Sn", "2b", 0.75, 0.25, 0.5], ["Sn", "2c", 0.25, 0.25, 0.8774]], "relaxed_in": "r²SCAN", "starting_structure": "a calculated one from the Open Quantum Materials Database"}, "values": {"unscreened_plasma_energy_of_free_electrons_eV": 4.2, "least_unscreened_plasma_energy_over_polarisations_eV": 2.88, "polarisation_of_plasmon_and_onset": "across c", "lowest_plasmon_eV": 12.21, "interband_onset_eV": null, "reflectance_percent": {"450 nm": 41, "550 nm": 56, "633 nm": 62, "650 nm": 64}, "permittivity_at_633_nm": {"ε1": -8.2, "ε2": 10}, "interband_ε2": {"0.5 eV": 62, "0.75 eV": 49, "1 eV": 46, "1.25 eV": 26, "1.5 eV": 16, "2 eV": 9.9, "3 eV": 7.9, "5 eV": 6.1}, "plasmonic_quality_−ε1/ε2_at_633_nm": 0.78, "colour_CIELAB": {"L*": 79, "a*": 1, "b*": 14, "C*": 14}, "sunlight_absorbed_by_an_opaque_piece_percent": 36, "daylight_through_a_10_nm_film_percent": 43, "width_of_hyperbolic_range_eV": 0.0, "absorption_of_a_small_sphere_in_water_um2_per_um3": {"400 to 700 nm": 29, "700 to 1350 nm": 5.5}, "mean_interband_ε2_from_800_to_2500_nm": 38}, "ground_state": {"method": "r²SCAN", "program": "dft", "energy_above_hull_meV_per_atom": 0, "magnetic_order": "none"}, "notes_on_the_results": {"notes": ["The free electrons' plasma energy is 4.20 eV (4.7 across c and 2.9 along c). The plasmon is given for light polarised across c, where the crystal conducts best. That polarisation's ε₁ first rises through zero at 2.54 eV, but with an ε₂ of 6.3 that is too damped to count as a plasmon. The lowest zero that is sharp, or has little loss, is the plasmon at 12.21 eV.", "Up to 8 eV, the mean ε₂ of the transitions between bands has local peaks of 8.0 at 3.0 eV and 6.6 at 5.2 eV. For light polarised across c, the ε₂ of the transitions between bands is already over 1 at 0.3 eV, the lowest energy that is looked at, so no onset is given. A clear window, in which it stays under 1 just above the plasmon, is looked for only where the plasmon lies under 5 eV.", "At 633 nm, by axis, ε is −6.0 + 9.4i across c and −12 + 12i along c. Depending on the polarisation, it reflects 58% across c and 71% along c, a contrast of 12 points by the unrounded values.", "Between 0.5 and 5 eV, a small sphere of it in water absorbs with its most prominent peak at 3.56 eV, where its cross-section for each volume is 55 μm² per μm³ and ε is −1.1 + 3.8i for the polarisation that absorbs most. The sphere's plasmon needs ε₁ near −3.5 and a small ε₂.", "From 5.97 eV to 7.78 eV, ε₁ is negative for one polarisation and positive for another, and that is the widest of several such stretches. But to count as hyperbolic it has to be larger in size than ε₂ in both, and no such range is 0.05 eV wide. Within that stretch it comes nearest at 7.01 eV, where ε is −0.73 + 5.7i across c and 0.62 + 4.8i along c."]}, "run_times": {"this_property": ["r²SCAN single point with independent-particle optics (10 atoms, 294 k-points, 147-point k-mesh for the optics, 173 bands, k·p interpolation between the k-points): 1.7 min on 4 vCPUs (AMD EPYC)."]}}